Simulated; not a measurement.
{"formula": "Cs2NaGdBr6", "space_group": "Fm-3m", "property": "magnetocrystalline anisotropy and orbital moments", "method": {"name": "r²SCAN with spin–orbit coupling, by second variation with a local stand-in for r²SCAN's exchange–correlation kernel in the spins' response", "program": "dft", "known_error": "We haven't tested its orbital moments against measurements."}, "notes": ["These values belong to the calculated collinear order, which may well not be the real one, and another order would have others.", "The crystal and its order are cubic, so to second order in the coupling no direction is favoured. The fourth-order constant that is left isn't calculated.", "Orbital moments are means over a site's atoms, within atomic spheres, in second variation, and positive where parallel to the atom's spin.", "The finest k-mesh has 27 points, with 194 empty bands and a smearing of 0.05 eV.", "The remaining notes are on the crystal's structure and ground state.", "The gap of a halide in r²SCAN+rVV10 is typically 25 to 35% too narrow, by our tests.", "r²SCAN+rVV10 can choose the wrong magnetic order, or give one to a crystal that really has none."], "caution": "The crystal's structure or ground state is in some doubt; see the notes after the results.", "values": {"anisotropy_constant_MJ_per_m3": null, "spin_magnetisation_T": 0.23, "orbital_moments_μB": {"spins along a": {"Gd": 0.016}}}, "structure": {"cell": {"a": 11.261}, "sites": [["Cs", "8c", 0.25, 0.25, 0.25], ["Na", "4a", 0, 0, 0], ["Gd", "4b", 0.5, 0.5, 0.5], ["Br", "24e", 0.2519, 0, 0]], "relaxed_in": "r²SCAN+rVV10", "starting_structure": "a calculated one from the Open Quantum Materials Database"}, "ground_state": {"method": "r²SCAN+rVV10", "program": "dft", "energy_above_hull_meV_per_atom": 0, "magnetic_order": "ferromagnetic", "kind_of_order_is_decided_in_this_method": false}, "notes_on_the_results": {"notes": ["Spin–orbit coupling is added to the collinear state by second variation. In r²SCAN the spin moments within atomic spheres are Gd 6.96 μB. Without spin–orbit coupling, and on a rough k-mesh, the gap is about 3.6 eV.", "The remaining notes are on the crystal's structure and ground state.", "The magnetic order is undecided, since the lowest states are too close to rank with confidence. The spins lie 8.0 Å or more apart and hardly couple, so they would be paramagnetic at all but the lowest temperatures."]}, "run_times": {"this_property": ["r²SCAN single point with force-theorem magnetic anisotropy (10 atoms, 3×3×3 k-mesh, spin-polarised): 45 s on 4 vCPUs (Intel Xeon)."]}}